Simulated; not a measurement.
{"formula": "C14H16N2", "space_group": "P2_1/c", "property": "refractive index and optical absorption", "method": {"name": "r²SCAN+rVV10 by independent particles, moved to HSE06's gap, without excitons, local fields, phonons or spin–orbit coupling", "program": "dft", "known_error": "In our tests on three crystals of molecules or rare-gas atoms the refractive index was 6 to 9% too high, partly because their relaxed cells are denser than the measured ones."}, "notes": ["Local fields, which are strong in a molecule or a molecular ion, would lower the index most along its bonds, and can halve the birefringence.", "The onsets rest on HSE06's gap, which is too narrow in such crystals, and leave out excitons, which lower a real edge and so take back much of that error, or reverse it. In our two tests, that gap lay 0.3 and 0.4 eV above the measured edge of absorption.", "Coordinates of k are in the reciprocal axes of the conventional cell.", "The remaining notes are on the crystal's structure and ground state.", "In a crystal of molecules, the gap in r²SCAN+rVV10 was typically 35 to 45% narrower than by G₀W₀ in our tests."], "values": {"refractive_index_at_long_wavelengths": 1.81, "electronic_permittivity": 3.29, "refractive_index_at_589_nm": 1.87, "refractive_index_at_589_nm_by_polarisation": {"along b": 1.68, "at 37° from a": 1.83, "at 37° from c": 2.08}, "birefringence_at_long_wavelengths": 0.34, "birefringence_at_589_nm": 0.394, "abbe_number": 18, "onset_of_direct_absorption_at_1_per_μm_eV": 4.04, "onset_above_band_gap_eV": 0.02, "onset_of_direct_absorption_at_10_per_μm_eV": 4.15, "direct_absorption_at_589_nm_per_μm": 0, "efficiency_of_an_ideal_solar_cell_0.5_μm_thick_by_direct_absorption_percent": 0.0}, "structure": {"cell": {"a": 5.795, "b": 7.575, "c": 12.275, "beta": 89.46}, "sites": [["C", "4e", 0.0243, 0.2117, 0.2457], ["C", "4e", 0.0407, 0.1697, 0.1354], ["C", "4e", 0.1945, 0.1612, 0.3184], ["C", "4e", 0.2336, 0.076, 0.0986], ["C", "4e", 0.3895, 0.0668, 0.2816], ["C", "4e", 0.4058, 0.0266, 0.1697], ["C", "4e", 0.4239, 0.5582, 0.037], ["H", "4e", 0.0947, 0.7084, 0.4199], ["H", "4e", 0.1237, 0.7155, 0.724], ["H", "4e", 0.1748, 0.1945, 0.4039], ["H", "4e", 0.249, 0.0401, 0.0133], ["H", "4e", 0.2436, 0.5439, 0.0133], ["H", "4e", 0.3082, 0.0569, 0.6838], ["H", "4e", 0.4704, 0.6969, 0.0238], ["H", "4e", 0.4445, 0.0463, 0.8589], ["N", "4e", 0.4395, 0.5128, 0.1505]], "relaxed_in": "r²SCAN+rVV10", "starting_structure": "a measured one from the Crystallography Open Database"}, "ground_state": {"method": "r²SCAN+rVV10", "program": "dft", "energy_above_hull_meV_per_atom": 140, "magnetic_order": "none"}, "notes_on_the_results": {"notes": ["Every transition is moved up by 0.77 eV, which makes the least direct gap 4.04 eV, as in HSE06. That is also its band gap, to within 0.02 eV.", "The transition across r²SCAN+rVV10's least direct gap, at a point near k = (0.48, 0, 0.15), is weak: its Kane energy 2|p|²/m is 0.22 eV, as a mean over polarisations. The first transition at that point whose mean Kane energy is 1 eV or more lies 0.59 eV higher.", "The polarisations' onsets lie close together: their spread, from where one reaches 1 per μm to where all do, is 0.05 eV.", "Up to 11 eV, the mean ε₂, smoothed by 0.1 eV, has 5 peaks, of which the lowest in energy and the most prominent are 2.0 at 4.3 eV, 5.3 at 4.8 eV, 3.8 at 6.1 eV and 4.3 at 6.7 eV.", "The remaining notes are on the crystal's structure and ground state.", "Its volume ends 8% smaller than in the measured structure from which it began. The calculation leaves out thermal and zero-point expansion."]}, "run_times": {"this_property": ["HSE06 single point with band energies (64 atoms, 18 k-points, bands at 9 k-points): 30 s on 16 vCPUs (AMD EPYC).", "r²SCAN+rVV10 single point with independent-particle optics (64 atoms, 36 k-points, 18-point k-mesh for the optics, 223 bands, k·p interpolation between the k-points): 35 s on 16 vCPUs (AMD EPYC).", "r²SCAN+rVV10 single point with independent-particle optics (64 atoms, 36 k-points, 1 k-point for the optics, 86 empty bands): 20 s on 16 vCPUs (AMD EPYC).", "Together these used 23 vCPU-minutes."]}}